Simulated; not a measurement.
{"formula": "PtRhF6", "space_group": "C2", "property": "electric field gradients and quadrupole couplings", "method": {"name": "r²SCAN", "program": "dft", "known_error": "In our tests on 74 crystals, none a known magnet or with a U, 83 quadrupole couplings lay typically 10% from the measured ones, but small ones can be far off, and in four salts with nearly degenerate d orbitals Fe's Mössbauer splittings were mostly 1.6 to 3 times too large."}, "notes": ["The gradients are for atoms at rest. Vzz is the tensor's principal value of largest size. A site's number counts its element's sites in the structure's order.", "Spin–orbit coupling is left out, which can move the gradients at and beside Pt. In our tests it moved some heavy elements' by next to nothing, and Bi's in Bi₂Se₃ by over half.", "The gradients are those of the magnetic state, whose order, uneven filling of the orbitals or slight distortion can give a site a gradient or an asymmetry that the structure's symmetry forbids. Where it makes a site's atoms differ, the largest is given.", "The remaining notes are on the crystal's structure and ground state.", "The magnetic orders were compared without spin–orbit coupling, which is strong on Pt, and can change which is lowest.", "r²SCAN can choose the wrong magnetic order, or give one to a crystal that really has none."], "caution": "The crystal's structure or ground state is in some doubt; see the notes after the results.", "structure": {"cell": {"a": 4.965, "b": 8.363, "c": 4.716, "beta": 94.36}, "sites": [["Pt", "2a", 0, 0, 0], ["Rh", "2b", 0, 0.6687, 0.5], ["F", "4c", 0.1463, 0.5045, 0.2641], ["F", "4c", 0.1578, 0.1741, 0.2512], ["F", "4c", 0.1701, 0.8318, 0.2514]], "relaxed_in": "r²SCAN", "starting_structure": "a calculated one from the Alexandria database"}, "values": {"sites": {"Pt": {"Vzz_1e21_V_per_m2": null}, "Rh": {"Vzz_1e21_V_per_m2": 3.23, "asymmetry": 0.08}, "F1": {"Vzz_1e21_V_per_m2": 20.1, "asymmetry": 0.38, "Vzz_axis": "at 15° to its shortest bond (to Rh)"}, "F2": {"Vzz_1e21_V_per_m2": 19.2, "asymmetry": 0.66, "Vzz_axis": "at 32° to its shortest bond (to Rh)"}, "F3": {"Vzz_1e21_V_per_m2": 20.0, "asymmetry": 0.55, "Vzz_axis": "at 17° to its shortest bond (to Pt)"}}}, "ground_state": {"method": "r²SCAN", "program": "dft", "energy_above_hull_meV_per_atom": 37, "magnetic_order": "antiferromagnetic", "kind_of_order_is_decided_in_this_method": false}, "notes_on_the_results": {"notes": ["In 10²¹ V/m², Vzz comes out as −18.4 (asymmetry 0.05) at Pt. That isn't given as a value, since it's what is left of large parts that cancel, on which our codes have disagreed.", "By Löwdin's projections, F1's p orbital along the axis of Vzz holds 1.66 electrons, and the two across it 1.95 each on average; F2's p orbital along the axis of Vzz holds 1.67 electrons, and the two across it 1.93 each on average; F3's p orbital along the axis of Vzz holds 1.67 electrons, and the two across it 1.94 each on average. These counts move charge from anions to cations, so they compare only between sites with like neighbours, and to about 0.03 electron. In our tests such counts followed large changes of a gradient, but not always those of about 10%.", "The remaining notes are on the crystal's structure and ground state.", "The crystal's relaxation began in space group P312 with 8 atoms in the primitive cell, and didn't keep that symmetry.", "The magnetic order is undecided, since the states that were compared may fill their orbitals differently.", "Against the structure on which the magnetic orders were first compared, the lowest one's relaxation strains the crystal by up to 4.7% and shifts atoms by up to 0.09 Å.", "Without a U, the gap in r²SCAN of a compound with moments on an open d shell can be several times too narrow."]}, "run_times": {"this_property": ["r²SCAN single point with electric field gradients (16 atoms, 600 k-points, spin-polarised): 68 s on 16 vCPUs (AMD EPYC).", "r²SCAN single point (16 atoms, 600 k-points, spin-polarised): 73 s on 16 vCPUs (AMD EPYC).", "Together these used 38 vCPU-minutes."]}}